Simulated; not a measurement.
{"formula": "SrScIrO6", "space_group": "P312", "property": "Bader charges", "method": {"name": "r²SCAN, with Bader's analysis of the density", "program": "our DFT code", "known_error": "In our tests on over 100 crystals, our DFT code's and VASP's mean charges of an element differed by 0.01 e in the median, and by about 0.3 e at most, in perchlorates, where our DFT code's match a calculation with all the electrons."}, "notes": ["A Bader charge is not an oxidation state: in a salt it's usually smaller, and in an alloy it also counts how the atoms share the space.", "Our own script averages the atoms' charges, and gives any maximum of the density on a bond between two like atoms of a non-metal or metalloid to those atoms.", "Electrons between the atoms, as in an electride, count as an atom's unless the density has a maximum there.", "The values leave out spin–orbit coupling.", "The remaining notes are on the crystal's structure and ground state.", "Without a U, r²SCAN can turn an insulating oxide or halide with moments into a metal.", "The magnetic orders were compared without spin–orbit coupling, which is strong on Ir, and can change which is lowest.", "r²SCAN can give a metal moments that are too large, or that the real one lacks, and can choose the wrong order."], "caution": "The crystal's structure or ground state is in some doubt; see the notes after the results.", "values": {"mean_charges_e": {"Sr": 1.7, "Sc": 2.1, "Ir": 2.45, "O": -1.04}, "mean_basin_volumes_Å3": {"Sr": 17.6, "Sc": 8.4, "Ir": 10.1, "O": 15.4}}, "structure": {"cell": {"a": 5.303, "c": 5.278}, "sites": [["Sr", "1a", 0, 0, 0], ["Sc", "1d", "1/3", "2/3", 0.5], ["Ir", "1f", "2/3", "1/3", 0.5], ["O", "6l", 0.3852, 0.0274, 0.7041]], "relaxed_in": "r²SCAN", "starting_structure": "a calculated one from the Alexandria database"}, "ground_state": {"method": "r²SCAN", "program": "our DFT code", "energy_above_hull_meV_per_atom": 92, "magnetic_order": "ferromagnetic"}, "notes_on_the_results": {"notes": ["The remaining notes are on the crystal's structure and ground state.", "The Ir ions lie on a symmetry axis and, by a rough count from the net moment, may have their d level partly filled. Uniform strains that split it led to no clearly lower state, but no run started from a Jahn–Teller distortion that alternates from ion to ion. So r²SCAN could have missed a gap that needs such a distortion, or an order of the orbitals or charges."]}, "run_times": {"this_property": ["Our DFT code, r²SCAN single point with Bader charges (9 atoms, 1,536 k-points, spin-polarised): 57 s on 16 vCPUs (AMD EPYC)."]}}